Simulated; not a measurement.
{"formula": "Y8SnGe3Te4", "space_group": "R-3m", "property": "band gap", "method": {"name": "HSE06, without phonons or spin–orbit coupling, but for the values that name the coupling", "program": "dft", "known_error": "In our tests HSE06 closed several narrow gaps, of up to 0.3 eV, and an optical one of 0.75 eV. A zero can also be false where the real crystal has a lower symmetry."}, "notes": ["The calculation keeps the crystal's symmetry, so it could miss a gap that needs orbitals or charges to order, or atoms to pair."], "caution": "The crystal's structure or ground state is in some doubt; see the notes after the results.", "structure": {"cell": {"a": 8.539, "c": 21.316}, "sites": [["Y", "6c", 0, 0, 0.2606], ["Y", "18h", 0.1624, 0.8376, 0.5919], ["Sn", "3a", 0, 0, 0], ["Ge", "9e", 0.5, 0, 0], ["Te", "3b", 0, 0, 0.5], ["Te", "9d", 0.5, 0, 0.5]], "relaxed_in": "r²SCAN+rVV10", "starting_structure": "a calculated one from the Alexandria database"}, "values": {"band_gap_eV": 0.0, "band_gap_with_spin_orbit_eV": 0.0}, "ground_state": {"method": "r²SCAN+rVV10", "program": "dft", "energy_above_hull_meV_per_atom": 12, "band_gap_eV": 0.0, "band_gap_with_spin_orbit_eV": 0.0, "magnetic_order": "none"}, "notes_on_the_results": {"notes": ["The valence and conduction bands overlap, by at least 0.12 eV.", "When HSE06 is made self-consistent with spin–orbit coupling, any gap is still under 0.05 eV.", "The remaining notes are on the crystal's structure and ground state.", "The ground state's bands, in r²SCAN+rVV10, touch or overlap only slightly, and that functional can close a real gap."]}, "run_times": {"this_property": ["HSE06 single point with band energies (16 atoms, 50 k-points, bands at 7 k-points): 91 s on 16 vCPUs (Intel Xeon).", "HSE06+SOC single point with band energies (16 atoms, 50 k-points, bands at 4 k-points): 16 min on 16 vCPUs (AMD EPYC).", "Together these used 4.6 vCPU-hours."]}}